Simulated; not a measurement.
{"formula": "PrRhO3", "space_group": "Pnma", "property": "elastic stiffness", "method": {"name": "r²SCAN, from the stresses under strains of about 1% with the atoms relaxed, at 0 K", "program": "our DFT code", "known_error": "In our tests of r²SCAN on semiconductors and insulators without moments, the bulk modulus was typically 6% from the measured one (167 crystals), and the shear modulus 4%, mostly too high (57)."}, "notes": ["The constants are the independent ones, in Voigt's notation, with x along a and y in the plane of a and b.", "The first three moduli are a polycrystal's, as Hill's means of Reuss's and Voigt's bounds, and they give the sound speeds and the Debye temperature. The hydrostatic bulk modulus is a single crystal's, in the limit of zero pressure. The minimum conductivity is Cahill's estimate of what vibrations alone would carry in the same solid fully disordered, at high temperature, and isn't the crystal's.", "An elastically stable crystal can still have unstable vibrations.", "With 4f held in the core, any softening from those electrons' order or their response to a strain is left out. In our tests on 19 such crystals of trivalent lanthanides, eight of them elements, the bulk modulus was typically 4% from the measured one.", "The remaining notes are on the crystal's structure and ground state.", "Pr is calculated as trivalent, with its 4f electrons held in the core, so their moment and levels are left out. Its PAW file is pslibrary's, regenerated with an added f projector that was set by agreement with VASP.", "Pr's filled 4f level can really lie above the anions' bands, and narrow the gap greatly."], "caution": "The crystal's structure or ground state is in some doubt; see the notes after the results.", "structure": {"cell": {"a": 5.819, "b": 7.847, "c": 5.418}, "sites": [["Pr", "4c", 0.072, 0.25, 0.4781], ["Rh", "4a", 0, 0, 0], ["O", "4c", 0.4709, 0.25, 0.6026], ["O", "8d", 0.1984, 0.5506, 0.6895]], "relaxed_in": "r²SCAN", "starting_structure": "a measured one from the Crystallography Open Database"}, "values": {"bulk_modulus_GPa": 198, "shear_modulus_GPa": 67.8, "young_modulus_GPa": 183, "poisson_ratio": 0.35, "elastically_stable": true, "elastic_constants_GPa": {"C11": 272, "C12": 138, "C13": 191, "C22": 348, "C23": 134, "C33": 244, "C44": 48.5, "C55": 115, "C66": 78.1}, "density_g_per_cm3": 7.83, "hydrostatic_bulk_modulus_GPa": 197, "bulk_modulus_bounds_GPa": [197, 199], "shear_modulus_bounds_GPa": [60.7, 75.0], "universal_anisotropy_index": 1.2, "bulk_over_shear_modulus": 2.92, "young_moduli_along_x_y_z_GPa": [118, 265, 105], "linear_compressibilities_along_x_y_z_per_TPa": [1.37, 1.48, 2.22], "longitudinal_sound_speed_km_per_s": 6.07, "transverse_sound_speed_km_per_s": 2.94, "mean_sound_speed_km_per_s": 3.31, "debye_temperature_K": 426, "minimum_lattice_thermal_conductivity_W_per_m_K": 1.2}, "ground_state": {"method": "r²SCAN", "program": "our DFT code", "energy_above_hull_meV_per_atom": 0, "magnetic_order_without_4f_moments": "none"}, "notes_on_the_results": {"notes": ["The remaining notes are on the crystal's structure and ground state.", "In our tests on compounds of Rh, Ir, Pd, Pt or Au with oxygen or a halogen, so narrow a gap in r²SCAN was typically 45 to 65% narrower than HSE06's, which may itself be too wide."]}, "run_times": {"this_property": ["Our DFT code, r²SCAN relaxation in a fixed cell for the elastic constants, 7 runs (20 atoms, 216 k-points): from 16 s (2 steps) to 32 s (4 steps) on 16 vCPUs (AMD EPYC), summing to 3.2 min."]}}